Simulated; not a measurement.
{"formula": "C8H7ClO2", "space_group": "P2_1/c", "property": "relaxed structure and formation energy", "method": {"name": "r²SCAN+rVV10", "program": "dft", "known_error": "On molecular and organic crystals with hydrogen in our tests, none with a Hubbard U, it put 14 formation energies 0.1 eV per atom below their measured enthalpies, and made volumes 5% too small, on average. Its competing phases and elements may have used any of our builds. Put on one zero, their energies agreed within 0.13 meV per atom in nine of ten, but about one magnetic run in fifty ended in another state."}, "notes": ["The hull is built from a list of measured and predicted phases of these elements, in the same method. Most of those were relaxed by a learned potential and then loosely by DFT, which in a few left the potential's cell as it was.", "The formation energy leaves out zero-point energy, which matters with so much hydrogen.", "The cohesive energy is relative to free atoms, and not to free molecules.", "An organic compound can lie far above the hull and still keep, since its bonds change only over high barriers.", "The groups are judged by their atoms' distances, and leave out bonds to metals.", "A label such as C1 counts that element's sites, in the structure's order.", "The formation energy is relative to graphite, H₂ molecules, O₂ molecules and Cl₂ molecules.", "Our list of phases has no other structure of this formula, so none was compared.", "In a crystal of molecules, the gap in r²SCAN+rVV10 was typically 35 to 45% narrower than by G₀W₀ in our tests."], "structure": {"cell": {"a": 8.645, "b": 5.794, "c": 15.154, "beta": 102.37}, "sites": [["C", "4e", 0.1257, 0.1107, 0.2448], ["C", "4e", 0.1576, 0.2267, 0.6839], ["C", "4e", 0.1802, 0.1481, 0.3369], ["C", "4e", 0.2438, 0.0262, 0.7119], ["C", "4e", 0.2659, 0.1536, 0.8669], ["C", "4e", 0.2718, 0.654, 0.1463], ["C", "4e", 0.2977, 0.506, 0.3046], ["C", "4e", 0.3712, 0.5782, 0.0815], ["H", "4e", 0.0571, -0.0412, 0.2203], ["H", "4e", 0.1545, 0.0218, 0.3846], ["H", "4e", 0.1604, 0.7208, 0.1059], ["H", "4e", 0.3063, 0.121, 0.9386], ["H", "4e", 0.3327, 0.697, 0.6826], ["H", "4e", 0.3651, 0.6605, 0.3274], ["H", "4e", 0.4375, 0.6677, 0.974], ["O", "4e", 0.3642, 0.7215, 0.0138], ["O", "4e", 0.4528, 0.0973, 0.5921], ["Cl", "4e", 0.083, 0.2247, 0.0692]], "relaxed_in": "r²SCAN+rVV10", "before_relaxation": {"source": "a measured one from the Crystallography Open Database", "space_group": "P2_1/c", "cell": {"a": 9.147, "b": 5.826, "c": 15.43, "beta": 101.16}, "sites": [["C", "4e", 0.1269, 0.1322, 0.2427], ["C", "4e", 0.1591, 0.2111, 0.6825], ["C", "4e", 0.1811, 0.1676, 0.3313], ["C", "4e", 0.245, 0.018, 0.7075], ["C", "4e", 0.2665, 0.1427, 0.8583], ["C", "4e", 0.2754, 0.6586, 0.1417], ["C", "4e", 0.2986, 0.5111, 0.297], ["C", "4e", 0.3723, 0.5803, 0.08], ["H", "4e", 0.0691, 0.0038, 0.2238], ["H", "4e", 0.1599, 0.0631, 0.3727], ["H", "4e", 0.1808, 0.7086, 0.107], ["H", "4e", 0.3028, 0.118, 0.9182], ["H", "4e", 0.3219, 0.7092, 0.674], ["H", "4e", 0.3577, 0.638, 0.3162], ["H", "4e", 0.4245, 0.6674, 0.982], ["O", "4e", 0.37, 0.7177, 0.0139], ["O", "4e", 0.4496, 0.093, 0.592], ["Cl", "4e", 0.0854, 0.2408, 0.0712]]}}, "values": {"formation_energy_eV_per_atom": -0.299, "energy_above_hull_meV_per_atom": 188, "cohesive_energy_eV_per_atom": 5.02, "band_gap_eV": 4.45, "gap_is_direct": true, "least_direct_gap_eV": 4.45, "density_g_per_cm3": 1.53, "volume_Å3_per_atom": 10.3, "magnetic_order": "none", "covalent_groups_of_non_metals_per_formula_unit": {"C8H7ClO2": 1}, "dimensions_of_bonding": 0, "is_polar": false, "nearest_neighbours_Å": {"H–O": 1.01, "C–H": 1.08, "C–O": 1.23, "C–C": 1.39, "C–Cl": 1.74}, "neighbours": {"C1, C3, C5 and C7": "1 H at 1.08 Å and 2 C at 1.39 to 1.40 Å (C–C–C 119 to 122°)", "C2": "2 C at 1.39 and 1.40 Å (122° apart) and 1 Cl at 1.74 Å", "C4": "3 C (2 at 1.40 and 1 at 1.50 Å)", "C6": "2 H at 1.09 and 1.10 Å (106° apart) and 2 C at 1.50 Å (C–C–C 115°)", "C8": "2 O at 1.23 and 1.31 Å (124° apart) and 1 C at 1.50 Å", "H1, H2, H3, H4, H5 and H6": "1 C at 1.08 to 1.10 Å", "H7": "1 O at 1.01 Å, facing 1 O at 1.57 Å (O–H···O 176°)", "O1": "1 H at 1.01 Å and 1 C at 1.31 Å", "O2": "1 C at 1.23 Å", "Cl": "1 C at 1.74 Å"}, "lowest_mixture_of_other_formulas": [{"formula": "C", "share_of_atoms": 0.417}, {"formula": "(H3O)Cl·2H2O", "space_group": "Cc", "share_of_atoms": 0.306, "formation_energy_eV_per_atom": -1.036, "structure_is_from": "the Materials Project"}, {"formula": "CH4", "space_group": "I-43m", "share_of_atoms": 0.139, "formation_energy_eV_per_atom": -0.258, "structure_is_from": "the Materials Project"}, {"formula": "(H3O)Cl", "space_group": "R3m", "share_of_atoms": 0.139, "formation_energy_eV_per_atom": -0.969, "structure_is_from": "the Materials Project"}], "energy_above_that_mixture_meV_per_atom": 188}, "measured": ["Measured at an unlisted temperature: a = 9.147 Å, b = 5.826 Å, c = 15.430 Å and β = 101.16° (Kant et al., Acta Crystallographica E, 2012; COD 2235006). The relaxed volume is 8.1% smaller. In the measured cell, the relaxed fractional coordinates put every atom but H within 0.15 Å of its measured place, and every H within 0.32 Å. A measured place of H is often rough, above all where it was found with X-rays, which hardly see H and put it too near the atom that it is bonded to."], "notes_on_the_results": {"notes": ["DFT reaches this structure both by itself and after a learned potential has taken the relaxation's first steps. No distortion of lower symmetry was looked for, except any that an order of spins or orbitals brings, so the crystal may be unstable against one.", "Its volume ends 8% smaller than in the measured structure from which it began. The calculation leaves out thermal and zero-point expansion.", "The strongest bonds, judged by their lengths, form separate C₈H₇O₂Cl groups, and the shortest contact between those is H–O at 1.57 Å. Between atoms other than H it is O–O at 2.59 Å.", "No moments survive from a start with parallel spins.", "The band gap is direct, at Γ."]}, "run_times": {"relaxation_and_ground_state": ["The learned potential PET-MAD, first guess at the structure, which DFT may not use (72 atoms): 23 s on 4 vCPUs (AMD EPYC).", "r²SCAN+rVV10 single point, 2 runs (72 atoms, 12 k-points, spin-polarised): 22 s each on 16 vCPUs (Intel Xeon).", "r²SCAN+rVV10 relaxation, 5 runs (72 atoms): from 23 s (12 k-points, 2 steps) to 63 s (12 k-points, 16 steps) on 16 vCPUs (Intel Xeon), summing to 3.1 min.", "r²SCAN+rVV10 single point with band energies, 2 runs (72 atoms, 12 k-points): 8 s (bands at 5 k-points) and 43 s (bands at 47 k-points) on 16 vCPUs.", "Together these used 76 vCPU-minutes."]}}